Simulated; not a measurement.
{"formula": "CsSnCl3", "space_group": "Pm-3m", "property": "relaxed structure and ground state", "method": {"name": "rev-vdW-DF2", "program": "VASP 6.6.1", "in_general": "The crystal is relaxed with density functional theory in VASP, a plane-wave PAW code, using rev-vdW-DF2, a nonlocal van der Waals functional, with spin. DFT starts from a learned potential's guess (PET-MAD or PET-OMat) where that lies near the starting structure, and from the starting structure too where the guess goes far. A few collinear magnetic orders are tried wherever a moment survives, and the relaxation keeps the starting symmetry unless such an order lowers it. All this is at 0 K, for perfectly ordered crystals, without zero-point energy, spin–orbit coupling or a Hubbard U. VASP gives the energies, forces and stresses, and our own optimiser moves the atoms and the cell, with the stress corrected for the finite cutoff."}, "structure": {"cell": {"a": 5.553}, "sites": [["Cs", "1a", 0, 0, 0], ["Sn", "1b", 0.5, 0.5, 0.5], ["Cl", "3c", 0, 0.5, 0.5]], "relaxed_in": "rev-vdW-DF2", "starting_structure": "a calculated one from the Materials Project", "before_relaxation": {"space_group": "Pm-3m", "cell": {"a": 5.565}, "sites": [["Cs", "1a", 0, 0, 0], ["Sn", "1b", 0.5, 0.5, 0.5], ["Cl", "3c", 0, 0.5, 0.5]]}}, "values": {"volume_Å3_per_atom": 34.25, "density_g_per_cm3": 3.47, "formation_energy_eV_per_atom": -1.615, "band_gap_eV": 0.82, "least_direct_gap_eV": 0.82, "magnetic_order": "none"}, "notes_on_the_results": {"notes": ["Relaxed CsSnCl₃: space group Pm-3m, 5 atoms in the primitive cell, 34.25 Å³ per atom, 3.47 g/cm³", "Neighbours: Cs has 12 Cl at 3.93 Å [CsCl₁₂ cuboctahedron]. Sn has 6 Cl at 2.78 Å [SnCl₆ octahedron]. Cl has 2 Sn at 2.78 Å (180° apart) and 4 Cs at 3.93 Å.", "Formation energy: −1.615 eV per atom, from bcc Cs (space group Im-3m), grey Sn (space group Fd-3m) and Cl₂ molecules.", "Magnetism: no moments survive from a start with parallel spins.", "Band gap (rev-vdW-DF2): 0.82 eV, direct, at R."]}, "run_times": {"this_calculation": ["VASP, rev-vdW-DF2 single point (5 atoms, 32 k-points, spin-polarised, light settings): 22 s on 16 vCPUs (Intel Xeon).", "The learned potential PET-OMat, finite-difference Hessian to precondition DFT's relaxation, 2 runs (5 atoms): 6 to 7 s each on 4 vCPUs (AMD EPYC).", "VASP, rev-vdW-DF2 relaxation, 2 runs (5 atoms): 39 s (54 k-points, 2 steps) and 64 s (108 k-points, 3 steps) on 16 vCPUs (Intel Xeon).", "VASP, rev-vdW-DF2 single point with band energies (5 atoms, 54 k-points, bands at 48 k-points): 75 s on 16 vCPUs (AMD EPYC).", "Together these used 54 vCPU-minutes."]}}